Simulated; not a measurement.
{"formula": "Y2C", "space_group": "R-3m", "property": "magnetic moments under pressure", "method": {"name": "r²SCAN+rVV10, from cells of slightly less and more volume with the shape and atoms relaxed, at 0 K", "program": "dft", "known_error": "In our tests of r²SCAN on three strongly magnetic metals, the net moment's fall with pressure was within 12% of the measured one in two of them, but three times too small in YFe₂, and in 29 crystals whose d ln m/d ln V was 1 or more, another meta-GGA found no magnetic order in half, and typically differed by a factor of two in the rest."}, "notes": ["Its molecules, chains or layers are only weakly bound to one another, so the modulus, and any slope per GPa, is rough."], "caution": "The crystal's structure or ground state is in some doubt; see the notes after the results.", "structure": {"cell": {"a": 3.609, "c": 18.311}, "sites": [["Y", "6c", 0, 0, 0.2601], ["C", "3a", 0, 0, 0]], "relaxed_in": "r²SCAN+rVV10", "starting_structure": "a measured one from the Crystallography Open Database"}, "values": {"log_moment_slope_with_log_volume": 0.44, "hydrostatic_bulk_modulus_GPa": 65.0}, "ground_state": {"method": "r²SCAN+rVV10", "program": "dft", "energy_above_hull_meV_per_atom": 0, "magnetic_order": "ferromagnetic"}, "notes_on_the_results": {"notes": ["With 2% less and more volume (steps of 0.02 in ln V), and the shape and atoms relaxed, in the same magnetic order, the pressure changes by +1.36 and −1.24 GPa, which is a bulk modulus of 65.0 GPa. Each 1% of volume changes a by 0.27% and c by 0.46%.", "The integral of the spin density's size, which is 0.16 μB per atom, changes by −0.75% when squeezed and by +1.02% when stretched, so d ln m/d ln V is 0.44. The net moment changes by −0.003 and +0.005 μB per formula unit.", "The remaining notes are on the crystal's structure and ground state.", "Learned potentials relaxed some other structures of this formula and put them higher, and DFT didn't calculate them, so one may still be lower.", "DFT often gives a metal weak moments that the real one lacks, so this one's may not be real."]}, "run_times": {"this_property": ["r²SCAN+rVV10 relaxation in a fixed cell, 5 runs (3 atoms, 2,916 k-points, spin-polarised): from 20 s (1 step) to 47 s (4 steps) on 16 vCPUs, summing to 2.7 min."]}}